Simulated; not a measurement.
{"formula": "Cs3FeS3", "space_group": "Cmce", "property": "orbital make-up of the electronic states", "method": {"name": "r²SCAN+rVV10, with Löwdin's projections of the states", "program": "our DFT code", "known_error": "In our tests on 61 crystals, our DFT code and VASP agreed within 0.05 eV on a centre and 1 point on a share nine times in ten, but another choice of orbitals often changes a share by 10 to 60% of itself, and typically moves a centre by 0.1 eV, or by 0.3 for an early metal's d and 0.7 for a metal's p."}, "notes": ["Our DFT code projects the states on free atoms' orbitals, made orthogonal by Löwdin's method, and our own script averages over energy, so counts and shares are approximate.", "A shell's centre is the mean energy of the middle 80% of its filled states, over all its element's atoms, and its marks are the means around their 10% and 90% points. Its count includes its share of the bonds, so a formally empty shell has one too.", "Energies are from the valence-band top, and states are counted down to −12 eV, or −17 for Cs 5p and S 3p. A shell may have gaps between its marks, so its centre is a mean and needn't be a level. Weight in a distant band can pull a mark far out, and the centre too.", "The shares of the highest filled and the lowest empty state are means over any states that are degenerate with them. Those within 0.3 eV can differ, since a flatter band nearby can outweigh that state.", "The rest of the states lies in shells that aren't named, such as most elements' outer s, or in no orbital, as between the atoms. Most metals' empty p shells aren't projected on, so their neighbours' counts and shares take in part of that weight.", "The empty d shell of Cs isn't projected on, so the other atoms' shares take in part of that weight.", "These states are calculated without spin–orbit coupling, which would split Cs 5p.", "The remaining notes are on the crystal's structure and ground state.", "Without a U, the gap in r²SCAN+rVV10 of a compound with moments on an open d shell can be several times too narrow.", "r²SCAN+rVV10 can choose the wrong magnetic order, or give one to a crystal that really has none."], "structure": {"cell": {"a": 19.239, "b": 7.23, "c": 13.375}, "sites": [["Cs", "8f", 0, 0.1191, 0.1907], ["Cs", "16g", 0.1775, 0.1429, 0.8756], ["Fe", "8d", 0.4239, 0, 0], ["S", "8f", 0, 0.2177, 0.4422], ["S", "16g", 0.1422, 0.1249, 0.6216]], "relaxed_in": "r²SCAN+rVV10", "starting_structure": "a calculated one from the Materials Project"}, "values": {"filled_shells": {"Cs 5p": {"electrons_per_atom": 6.0, "centre_eV": -8.37, "lower_mark_eV": -8.8, "upper_mark_eV": -7.9}, "Fe 3d": {"electrons_per_atom": 6.2, "centre_eV": -3.53, "lower_mark_eV": -4.5, "upper_mark_eV": -1.0}, "S 3p": {"electrons_per_atom": 5.1, "centre_eV": -1.57, "lower_mark_eV": -3.7, "upper_mark_eV": -0.3}}, "shares_within_0.3_eV_of_the_valence_band_top_percent": {"S 3p": 81, "Fe 3d": 14, "the rest": 6}, "shares_within_0.3_eV_of_the_conduction_band_bottom_percent": {"Fe 3d": 73, "S 3p": 19, "the rest": 8}, "shares_of_the_highest_filled_state_percent": {"S 3p": 82, "Fe 3d": 13, "the rest": 5}, "shares_of_the_lowest_empty_state_percent": {"Fe 3d": 76, "S 3p": 17, "the rest": 7}}, "ground_state": {"method": "r²SCAN+rVV10", "program": "our DFT code", "energy_above_hull_meV_per_atom": 0, "magnetic_order": "antiferromagnetic"}, "notes_on_the_results": {"notes": ["The highest energy at which Cs 5p holds most of the states is −7.76 eV, and the next band begins 3.10 eV above that."]}, "run_times": {"this_property": ["Our DFT code, r²SCAN+rVV10 single point with density of states (56 atoms, 36 k-points, 120-point k-mesh for the density of states, spin-polarised): 8.0 min on 16 vCPUs (AMD EPYC)."]}}